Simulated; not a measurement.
{"property": "hyperfine couplings of a paramagnetic defect, as ESR and ENDOR would see them", "host": "wurtzite GaN", "formula": "GaN", "defect": "Ca on a site of Ga next to Mg on a site of Ga", "symbol": "Ca_Ga–Mg_Ga", "charge": 0, "spin_S": "1", "method": "Every coupling is calculated by DFT, and not measured, in the plane-wave PAW program VASP 6.6.1 (a patched build), with the tensors as in Szász, Hornos, Marsman and Gali (Phys. Rev. B 88, 075202). Each is under its method's name: the screened hybrid HSE06; DD-PBE0, an unscreened hybrid with a share of 1/ε∞ = 0.184 of exact exchange (with ε∞ from r²SCAN in our DFT code); the meta-GGA r²SCAN; or the GGA PBEsol. With less exact exchange a trapped carrier tends to spread further. The cell has 156 sites, on r²SCAN's lattice from our DFT code, with the Γ point alone, a cutoff of 405 eV and the PAW files Ca_sv_GW, Ga_d_GW, Mg_pv and N. The starting structure and the spin came from an earlier search over sites, shapes and spins, in r²SCAN and HSE06 in our DFT code. HSE06 relaxed it at that spin, aiming at forces under 0.05 eV/Å. Each method was then made self-consistent at that one structure and spin, from HSE06's orbitals. To show the one k-point's error, which is probably smaller in the hybrids, PBEsol was also run on a 2×2×2 Monkhorst–Pack mesh. The contact term includes VASP's perturbative term for the core's polarisation at N, which VASP finds with a GGA's potential in every method. It leaves out the frozen core's polarisation at Ca, Ga and Mg. No zero-field splitting is given, since this method can't give one for spins on heavier atoms or on separate anions. The calculation is scalar-relativistic, with no spin–orbit coupling, and so has no g shift and no orbital term. It has no vibrations either. Nuclear spins, moments and abundances are from EasySpin's table, after Stone (IAEA INDC(NDS)-0658 and 0650).", "lab_check": "For nuclei other than transition-metal guests' own, the method passed its check against 73 measured couplings of 45 centres: HSE06's median error in a coupling's size was 7%, with 65 within 30%. DD-PBE0's was 7%, r²SCAN's 10% and PBEsol's 19%. HSE06's median error in 16 measured quadrupole couplings' sizes was 8%, and 58 of 71 centres had the point group of their source's model. Signs weren't checked, and many of the measured values were read from abstracts or from others' tables. Another 8 measured centres have no finished calculation.", "known_error": "In tests in HSE06 on a few centres, the largest coupling of the atom with the most spin changed by up to 7% in a cell twice as large (5 centres, in SiC, AlN, Si₃N₄ and HfO₂), by up to 3% with a higher cutoff and finer grids (9 centres), and by under 1% when relaxed further (10). In the first two of those tests, weaker couplings changed by up to 11% and 6%. All of those were at the Γ point. For five more centres in smaller cells of InGaZnO₄, In₂O₃ and ZnO, three of them at a mean-value point, the higher cutoff and finer grids changed none by over 4%. In narrower gaps the spin reaches further, and the errors are larger: for Se⁺ in Si, in PBEsol, 512 sites on a mesh changed the nearest Si's coupling by about 20%, and a weaker one by over a factor of two. Each PAW file was tested on a few small radicals or free ions, against all-electron X2C in PySCF in the same functional, with the coupling's operator by our own code. Each isotope below has VASP's error in a for the worst test with s-like spin, and for the worst with pure p or d spin, whose a comes from polarisation alone, where there was such a test. Those errors are percentages of the all-electron HSE06 value, and a positive one lies on the side away from zero. With p or d spin, much of r²SCAN's and PBEsol's difference from HSE06 in a is this error in the core's treatment, so b and the atoms' spins compare the functionals more fairly. The field gradients weren't tested in that way. Quadrupole couplings of B, Zn, Ga, Ge and In may be somewhat off. Searching 61 defects again, with three times the random moves, found a lower state at 7 of their 183 stable charges (4%).", "definitions": "Couplings are for H = S·A·I, with the state's whole spin S, and include the sign of the isotope's magnetic moment. The isotropic part a is the contact term. The axial part b is half of the dipolar principal value of largest size, so an axial tensor has a + 2b along its axis and a − b across it. At g = 2, 28.0 MHz splits a line by 1 mT. Vzz is the electric field gradient's principal value of largest size, and η is |Vxx − Vyy|/|Vzz|. In the methods other than HSE06, b and Vzz are from the principal values whose axes lie nearest to HSE06's. An atom's spin is the net spin, in electrons, of all the space that is nearer to it than to any other atom, so a vacancy's is shared among its neighbours. The parts by angular momentum are those within its PAW sphere, which misses much of a diffuse orbital and can take in some of a neighbour's. Places are in Å from the defect's middle. They and the axes are in the Cartesian frame of the primitive cell below. A small v is a vacancy.", "structure_in_HSE06": {"in_words": "One Mg lies on a 4-fold site of Ga, with 4 N at 2.00 to 2.09 Å. One Ca lies on a 4-fold site of Ga, with 4 N at 2.19 to 2.27 Å. Those two atoms are 3.16 Å apart.", "atoms_as_element_x_y_z_spin": ["Mg 0.82 -0.43 -1.28 0.00", "Ca -0.82 0.43 1.28 0.09", "N 2.48 0.56 -1.80 0.01", "N 0.78 -2.37 -1.79 0.02", "N -0.91 0.55 -1.70 0.02", "N 1.09 -0.60 0.79 0.80", "N -0.82 2.56 0.77 0.02", "N -0.81 0.49 3.53 0.01", "N -2.75 -0.61 0.71 0.75"]}, "spin_on_all_atoms_by_element": {"HSE06": {"Ca": 0.09, "Ga": -0.04, "Mg": 0.0, "N": 1.95}, "DD-PBE0": {"Ca": 0.09, "Ga": -0.03, "Mg": 0.0, "N": 1.95}, "r²SCAN": {"Ca": 0.08, "Ga": -0.05, "Mg": 0.0, "N": 1.97}, "PBEsol": {"Ca": 0.06, "Ga": 0.0, "Mg": 0.0, "N": 1.93}, "PBEsol on the mesh": {"Ca": 0.07, "Ga": 0.01, "Mg": 0.0, "N": 1.92}}, "isotopes": {"⁴³Ca": {"I": "7/2", "γ/2π_MHz/T": -2.869, "Q_barn": -0.0408, "natural_abundance_percent": 0.135, "tests_on_radicals": {"with s-like spin": {"all_electron_a_in_HSE06_MHz": -299, "VASP's_error_percent": {"HSE06": 2, "r²SCAN": 3, "PBEsol": 3}}, "VASP's_error_in_b_in_HSE06_percent": -3}}, "²⁵Mg": {"I": "5/2", "γ/2π_MHz/T": -2.608, "Q_barn": 0.199, "natural_abundance_percent": 10.0, "tests_on_radicals": {"with s-like spin": {"all_electron_a_in_HSE06_MHz": -177, "VASP's_error_percent": {"HSE06": 0, "r²SCAN": -6, "PBEsol": 0}}, "VASP's_error_in_b_in_HSE06_percent": 1}}, "⁶⁹Ga": {"I": "3/2", "γ/2π_MHz/T": 10.248, "Q_barn": 0.171, "natural_abundance_percent": 60.108, "tests_on_radicals": {"with s-like spin": {"all_electron_a_in_HSE06_MHz": 1783, "VASP's_error_percent": {"HSE06": -1, "r²SCAN": -3, "PBEsol": 0}}, "with pure p spin": {"all_electron_a_in_HSE06_MHz": -310, "VASP's_error_percent": {"HSE06": 22, "r²SCAN": 31, "PBEsol": 5}}, "VASP's_error_in_b_in_HSE06_percent": -2}}, "¹⁴N": {"I": "1", "γ/2π_MHz/T": 3.078, "Q_barn": 0.02044, "natural_abundance_percent": 99.632, "tests_on_radicals": {"with s-like spin": {"all_electron_a_in_HSE06_MHz": 127, "VASP's_error_percent": {"HSE06": 2, "r²SCAN": 13, "PBEsol": 5}}, "with pure p spin": {"all_electron_a_in_HSE06_MHz": 26.2, "VASP's_error_percent": {"HSE06": 6, "r²SCAN": 67, "PBEsol": 22}}, "VASP's_error_in_b_in_HSE06_percent": 3}}}, "about_the_shells": "No symmetry was imposed on the runs. The approximate point group has those of the crystal's operations that keep the nearby atoms within 0.07 Å (0.2 Å in a flexible network, if its bonds match), and the main spins and their couplings within 15%, in HSE06 or on a mesh if one was run. Spins and tensors are averaged over it, since the supercell and its k-point often have less symmetry than the defect. Where they split like nuclei by more than that, the group found is too low. A shell is the nuclei of one element that lie about as far from the defect's middle and whose principal values match within about 5% of the largest, by symmetry or by chance. Its values are their mean, and its place, neighbours and axis are those of one of them. Only the defect's own atoms, those with the most spin and the most strongly coupled are given, and none that lies nearly as close to the defect's image in the next cell. The values are for one frozen structure, whose spin can be gathered on fewer atoms than ESR finds. A real centre that hops or tunnels between like distortions shows their average, and one on another of the host's sites may differ.", "approximate_point_group": "C1", "shells": [{"nucleus": "⁴³Ca", "count": 1, "role": "the defect's own", "place_Å": "-0.82 0.43 1.28", "from_the_nearest_atom_with_the_most_spin_Å": 2.23, "neighbours": "4 N at 2.19 to 2.27 Å", "spin_on_each_atom": {"HSE06": 0.089, "DD-PBE0": 0.086, "r²SCAN": 0.077, "PBEsol": 0.064, "PBEsol on the mesh": 0.069}, "spin_in_its_sphere_in_HSE06": {"s": 0.016, "p": 0.02, "d": 0.059}, "isotropic_a_MHz": {"HSE06": -21.9, "DD-PBE0": -15.3, "r²SCAN": -9.34, "PBEsol": 2.1, "PBEsol on the mesh": 1.68}, "axial_b_MHz": {"HSE06": -3.17, "DD-PBE0": -3.0, "r²SCAN": -2.86, "PBEsol": -2.74, "PBEsol on the mesh": -2.55}, "principal_values_in_HSE06_MHz": [-28.2, -21.7, -15.8], "quadrupole_coupling_eQVzz/h_MHz": {"HSE06": -3.35, "DD-PBE0": -3.03, "r²SCAN": -2.4, "PBEsol": -1.94, "PBEsol on the mesh": -1.82}, "η_in_HSE06": 0.71}, {"nucleus": "²⁵Mg", "count": 1, "role": "the defect's own", "place_Å": "0.82 -0.43 -1.28", "from_the_nearest_atom_with_the_most_spin_Å": 2.09, "neighbours": "4 N at 2.00 to 2.09 Å", "spin_on_each_atom": {"HSE06": 0.001, "DD-PBE0": 0.001, "r²SCAN": 0.0, "PBEsol": 0.003, "PBEsol on the mesh": 0.003}, "spin_in_its_sphere_in_HSE06": {"s": -0.002, "p": -0.001, "d": 0.002}, "isotropic_a_MHz": {"HSE06": 1.92, "DD-PBE0": 1.96, "r²SCAN": 2.0, "PBEsol": 1.67, "PBEsol on the mesh": 1.71}, "axial_b_MHz": {"HSE06": -0.24, "DD-PBE0": -0.23, "r²SCAN": -0.18, "PBEsol": -0.13, "PBEsol on the mesh": -0.15}, "principal_values_in_HSE06_MHz": [2.2, 2.13, 1.44], "axis_of_b_in_HSE06": "0.24 -0.16 0.96", "quadrupole_coupling_eQVzz/h_MHz": {"HSE06": 11.3, "DD-PBE0": 11.0, "r²SCAN": 10.7, "PBEsol": 8.84, "PBEsol on the mesh": 9.1}, "η_in_HSE06": 0.31}, {"nucleus": "⁶⁹Ga", "count": 1, "place_Å": "0.82 -2.37 1.52", "from_the_nearest_atom_with_the_most_spin_Å": 1.93, "neighbours": "4 N at 1.92 to 1.95 Å", "spin_on_each_atom": {"HSE06": -0.007, "DD-PBE0": -0.006, "r²SCAN": -0.007, "PBEsol": -0.002, "PBEsol on the mesh": -0.002}, "spin_in_its_sphere_in_HSE06": {"s": -0.006, "p": -0.012, "d": 0.009}, "isotropic_a_MHz": {"HSE06": -51.2, "DD-PBE0": -48.9, "r²SCAN": -50.4, "PBEsol": -37.9, "PBEsol on the mesh": -37.2}, "axial_b_MHz": {"HSE06": 0.6, "DD-PBE0": 0.73, "r²SCAN": 0.84, "PBEsol": 1.09, "PBEsol on the mesh": 1.11}, "principal_values_in_HSE06_MHz": [-52.2, -51.4, -50.0], "axis_of_b_in_HSE06": "0.78 -0.62 -0.09", "quadrupole_coupling_eQVzz/h_MHz": {"HSE06": -10.9, "DD-PBE0": -10.4, "r²SCAN": -9.6, "PBEsol": -8.45, "PBEsol on the mesh": -8.6}, "η_in_HSE06": 0.99}, {"nucleus": "⁶⁹Ga", "count": 1, "place_Å": "-4.11 0.54 1.51", "from_the_nearest_atom_with_the_most_spin_Å": 5.38, "neighbours": "4 N at 1.93 to 1.95 Å", "spin_on_each_atom": {"HSE06": -0.008, "DD-PBE0": -0.007, "r²SCAN": -0.007, "PBEsol": -0.002, "PBEsol on the mesh": -0.002}, "spin_in_its_sphere_in_HSE06": {"s": -0.006, "p": -0.012, "d": 0.009}, "isotropic_a_MHz": {"HSE06": -50.2, "DD-PBE0": -47.6, "r²SCAN": -43.3, "PBEsol": -25.6, "PBEsol on the mesh": -28.4}, "axial_b_MHz": {"HSE06": 0.89, "DD-PBE0": 1.12, "r²SCAN": 1.23, "PBEsol": 1.11, "PBEsol on the mesh": 1.23}, "principal_values_in_HSE06_MHz": [-51.6, -50.6, -48.5], "axis_of_b_in_HSE06": "0.98 0.12 0.16", "quadrupole_coupling_eQVzz/h_MHz": {"HSE06": 21.2, "DD-PBE0": 19.9, "r²SCAN": 16.0, "PBEsol": 12.5, "PBEsol on the mesh": 13.5}, "η_in_HSE06": 0.19}, {"nucleus": "⁶⁹Ga", "count": 1, "place_Å": "2.48 0.53 1.51", "from_the_nearest_atom_with_the_most_spin_Å": 1.93, "neighbours": "4 N at 1.93 to 1.94 Å", "spin_on_each_atom": {"HSE06": -0.007, "DD-PBE0": -0.006, "r²SCAN": -0.008, "PBEsol": -0.002, "PBEsol on the mesh": -0.002}, "spin_in_its_sphere_in_HSE06": {"s": -0.006, "p": -0.013, "d": 0.009}, "isotropic_a_MHz": {"HSE06": -50.5, "DD-PBE0": -48.4, "r²SCAN": -49.7, "PBEsol": -37.6, "PBEsol on the mesh": -37.0}, "axial_b_MHz": {"HSE06": 0.63, "DD-PBE0": 0.81, "r²SCAN": 0.96, "PBEsol": 1.19, "PBEsol on the mesh": 1.18}, "principal_values_in_HSE06_MHz": [-51.5, -50.7, -49.2], "axis_of_b_in_HSE06": "0.95 -0.31 -0.11", "quadrupole_coupling_eQVzz/h_MHz": {"HSE06": 13.0, "DD-PBE0": 12.4, "r²SCAN": 10.9, "PBEsol": 8.44, "PBEsol on the mesh": 8.71}, "η_in_HSE06": 0.51}, {"nucleus": "⁶⁹Ga", "count": 1, "place_Å": "-2.45 -2.37 1.51", "from_the_nearest_atom_with_the_most_spin_Å": 4.02, "neighbours": "4 N at 1.92 to 1.96 Å", "spin_on_each_atom": {"HSE06": -0.008, "DD-PBE0": -0.007, "r²SCAN": -0.007, "PBEsol": -0.001, "PBEsol on the mesh": -0.002}, "spin_in_its_sphere_in_HSE06": {"s": -0.006, "p": -0.011, "d": 0.008}, "isotropic_a_MHz": {"HSE06": -50.2, "DD-PBE0": -47.3, "r²SCAN": -43.7, "PBEsol": -26.4, "PBEsol on the mesh": -27.6}, "axial_b_MHz": {"HSE06": 0.85, "DD-PBE0": 1.07, "r²SCAN": 1.16, "PBEsol": 1.08, "PBEsol on the mesh": 1.12}, "principal_values_in_HSE06_MHz": [-51.5, -50.6, -48.5], "axis_of_b_in_HSE06": "0.61 0.78 0.14", "quadrupole_coupling_eQVzz/h_MHz": {"HSE06": 20.8, "DD-PBE0": 19.5, "r²SCAN": 15.8, "PBEsol": 12.4, "PBEsol on the mesh": 13.1}, "η_in_HSE06": 0.35}, {"nucleus": "¹⁴N", "count": 1, "role": "the one with the most spin in HSE06", "place_Å": "1.09 -0.60 0.79", "neighbours": "2 Ga at 1.93 Å, 1 Mg at 2.09 Å and 1 Ca at 2.23 Å", "spin_on_each_atom": {"HSE06": 0.796, "DD-PBE0": 0.761, "r²SCAN": 0.722, "PBEsol": 0.531, "PBEsol on the mesh": 0.553}, "spin_in_its_sphere_in_HSE06": {"s": 0.019, "p": 0.516}, "isotropic_a_MHz": {"HSE06": 12.2, "DD-PBE0": 11.0, "r²SCAN": 22.3, "PBEsol": 6.96, "PBEsol on the mesh": 7.25}, "core's_part_of_a_in_HSE06_MHz": -18.6, "axial_b_MHz": {"HSE06": 18.4, "DD-PBE0": 17.7, "r²SCAN": 17.1, "PBEsol": 12.0, "PBEsol on the mesh": 12.5}, "principal_values_in_HSE06_MHz": [49.0, -6.25, -6.15], "axis_of_b_in_HSE06": "0.76 -0.44 -0.47", "quadrupole_coupling_eQVzz/h_MHz": {"HSE06": 4.85, "DD-PBE0": 4.56, "r²SCAN": 4.13, "PBEsol": 2.33, "PBEsol on the mesh": 2.5}, "η_in_HSE06": 0.47}, {"nucleus": "¹⁴N", "count": 1, "place_Å": "-2.75 -0.61 0.71", "from_the_nearest_atom_with_the_most_spin_Å": 3.85, "neighbours": "3 Ga at 1.95 to 1.99 Å and 1 Ca at 2.27 Å", "spin_on_each_atom": {"HSE06": 0.749, "DD-PBE0": 0.69, "r²SCAN": 0.542, "PBEsol": 0.362, "PBEsol on the mesh": 0.408}, "spin_in_its_sphere_in_HSE06": {"s": 0.019, "p": 0.494}, "isotropic_a_MHz": {"HSE06": 13.6, "DD-PBE0": 11.9, "r²SCAN": 17.8, "PBEsol": 5.62, "PBEsol on the mesh": 6.11}, "core's_part_of_a_in_HSE06_MHz": -17.9, "axial_b_MHz": {"HSE06": 17.6, "DD-PBE0": 16.4, "r²SCAN": 13.0, "PBEsol": 8.38, "PBEsol on the mesh": 9.35}, "principal_values_in_HSE06_MHz": [48.8, -4.07, -4.03], "axis_of_b_in_HSE06": "0.82 0.48 0.30", "quadrupole_coupling_eQVzz/h_MHz": {"HSE06": 3.96, "DD-PBE0": 3.43, "r²SCAN": 1.94, "PBEsol": 0.41, "PBEsol on the mesh": 0.63}, "η_in_HSE06": 0.03}], "agreement_between_methods": {"about": "Each is against HSE06. The overlap is 1 − Σ|s − s′|/Σ(|s| + |s′|) over all atoms, and is 1 where their spins are the same. The counts and the mean are over the shells above that have a principal value of 5 MHz or more in HSE06, and the mean is of the changes' sizes, in the principal value whose axis lies nearest to that of HSE06's largest.", "DD-PBE0": {"overlap_of_the_atoms'_spins": 0.95, "shells_with_the_same_sign_of_a": "7 of 7", "same_strongest_shell": true, "mean_change_in_the_largest_principal_value_percent": 8}, "r²SCAN": {"overlap_of_the_atoms'_spins": 0.85, "shells_with_the_same_sign_of_a": "7 of 7", "same_strongest_shell": false, "mean_change_in_the_largest_principal_value_percent": 14}, "PBEsol": {"overlap_of_the_atoms'_spins": 0.66, "shells_with_the_same_sign_of_a": "6 of 7", "same_strongest_shell": true, "mean_change_in_the_largest_principal_value_percent": 46}}, "host_crystal": {"space_group": "P6_3mc", "primitive_cell_Å": ["3.1839 0.0000 0.0000", "-1.5920 2.7574 0.0000", "0.0000 0.0000 5.1846"], "supercell_matrix": [[3, -1, 1], [-2, -3, 2], [1, -2, -2]], "nearest_image_Å": 12.6}, "run_times": ["a rough start in PBEsol or PBEsol+U, an HSE06 relaxation, and the couplings in HSE06 and then in the three other methods, and in PBEsol on a mesh, in VASP (156 atoms): 6,615 s on 32 vCPUs (AMD EPYC)."]}